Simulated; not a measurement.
{"film": "phosphosilicate glass with one P to eight Si", "gas": "HF", "bond": "Si–O", "reaction": "Si–O + HF → Si–F + H–O", "method": "Plane-wave PAW DFT in VASP 6.6.1, at Γ, in fixed periodic cells with one molecule and no spin. The learned potential PET-MAD, with D3(BJ), proposed paths from each bond's roomiest sides, chose the bonds that DFT repeats, and chose the optimiser's steps. r²SCAN+rVV10 converged every minimum and saddle on its own forces at 400 eV, and relaxed down both sides of each saddle. Vibrations, and the energies that an outcome or a doubt quotes, are also at those settings. The other energies are single points at those structures, at 600 eV and with harder PAW datasets for most non-metals, in r²SCAN+rVV10, r²SCAN, rev-vdW-DF2 and PBE0-D3(BJ), of which the last three may prefer other structures. The top and the products were also tried as a triplet and with opposed spins, in r²SCAN+rVV10.", "cells": "The film is modelled by 5 periodic cells, with no surface, which were chosen from 12 for a low energy and a wide gap. Each was built from chosen groups, with no dangling bond, by Wooten, Winer and Weaire's bond switching on our own rough springs, at a chosen 2.2 g/cm³, so its chemistry is assumed, and a deposited film has more defects. The learned potential PET-MAD-S 1.6 then relaxed each, with or without a brief anneal, and kept whichever of 50 or more local disturbances lowered it, and r²SCAN+rVV10 relaxed it to zero stress. This record uses 3 of them, with their atoms relaxed again in VASP.", "atoms_in_a_cell": {"Si": 32, "P": 4, "O": 74}, "check_against_measurements": "These reactions missed our check against the literature, which is thin, and covers only H₂O and H₂ at Si–O, Ge–O, Si–Si and Si–N. With zero-point energies, r²SCAN+rVV10's lowest energies of reaction were 0.5 to 1.6 eV under four measured enthalpies, in silica, a sodium silicate and amorphous silicon, with one sign right. That mean error of 1.1 eV, or 530% of their size, misses both our first mark of 35% and the looser 0.3 eV that replaced it. Looking afterwards, we found each measured value between our lowest and typical ones, so these quickly made cells' most strained bonds are probably weaker than those that such measurements see. Only two of three measured orders were right, as H₂ came out harder to free from silicon than from its nitride. Two barriers met their mark of 25% on average, which says little: H₂'s release from silicon was 36% too high, and SiO₂'s typical barrier for H₂O matched a value that a model only extrapolates from the growth of cracks.", "known_errors": "In 14 such reactions of small molecules, all four functionals put the top too low against CCSD(T), by 0.16 to 0.23 eV on average (12 to 18%). So their agreement doesn't bound the error, and a rate may be 10³ to 10⁴ times too high at 25 °C, though tunnelling would raise the true one. Their energies of reaction were 0.03 to 0.05 eV off (4 to 8%). At 26 bonds in films, none of them a sulphide or selenide, our second DFT code agreed in r²SCAN+rVV10 to about 0.01 eV (1 to 2%). So did a 2×2×2 mesh, but for In₂O₃ and silicon's Si–Si, where it was 0.05 to 0.08 eV higher (3 to 13%). The search can miss the molecule's lowest pose near a bond, which leaves a barrier too low. The rest is by the learned potential. In a cell twice as wide, tops moved by 0.05 eV on average (3%) and products by 0.08 eV (13%), mostly down. The choice of random bonds leaves a typical value unsure by about 0.2 eV (11% of a top, and 27% of an energy of reaction), and a lowest value depends on these cells' few most strained bonds. In eight cases of silicon's compounds with no metal, a search with twice the effort moved no lowest or median top or energy of reaction by over 0.07 eV (7% of their mean size).", "definitions": "The molecule H–Y splits across one of the film's bonds M–X, to give M–Y and X–H. Here M is Si, X is O, and Y is the molecule's F. Energies over the free gas include the strain of making room in a cell of fixed volume, which a surface would spare, and which can outweigh the bonds' own energies in a dense film or for a large molecule. The molecule reacts alone, inside the film. A second molecule, a surface, a charge or a radical can lower the barrier greatly. Other reactions, as where H goes to an atom that isn't bonded to M, weren't searched, and may be easier or end lower. These products too may lie lower once they have moved further apart. The top is the path's highest saddle, and the barrier counts from the lowest minimum found before it, which is usually the intact molecule near the bond or bound to M. Its way through the film to that minimum isn't included, and may be the slower step. The potential also proposed other forms of the molecule and of the products near the path's two ends, and the ways between those and the path weren't followed. The energy of reaction is that of the products' lowest form found. Where the film relaxed lower once the gas was taken away, energies count from that. Rates are for one bond, by harmonic transition-state theory, with no tunnelling or back reaction. Only the molecule, M, X and X's own H vibrate, none more softly than 60 cm⁻¹. A prefactor goes with the barrier as given, and so holds the zero-point term. The rate at 1 bar is the rate once there times the chance that a molecule is there, in equilibrium with an ideal gas, and free energies have each gas at 1 bar. The film needn't last at these temperatures.", "search": "The cells have 384 such bonds. The potential searched 24 at random, and 24 more whose tops or products were their cell's lowest in a quicker look at the rest. At the random ones it found a saddle at 24. Those counts aren't DFT's.", "summary_eV": {"the lowest top over the free gas": {"r²SCAN+rVV10": 0.42, "r²SCAN": 0.55, "rev-vdW-DF2": 0.46, "PBE0-D3(BJ)": 0.56, "note": "Of the 7 bonds studied, the molecule splits at another bond first at 1."}, "the barrier at the bond with the lowest top": {"r²SCAN+rVV10": 0.88, "r²SCAN": 0.89, "rev-vdW-DF2": 0.86, "PBE0-D3(BJ)": 0.96, "note": "Of the 7 bonds studied, the molecule splits at another bond first at 1."}, "the lowest energy of reaction": {"r²SCAN+rVV10": -1.0, "r²SCAN": -0.83, "rev-vdW-DF2": -0.64, "PBE0-D3(BJ)": -0.85}, "a typical top over the free gas": {"r²SCAN+rVV10": 1.14, "r²SCAN": 1.31, "rev-vdW-DF2": 1.15, "PBE0-D3(BJ)": 1.33, "note": "It's over 3 bonds. A doubt at one of them: The path's stretches weren't all joined by saddles' own descents, so it may have a further hump."}, "a typical barrier": {"r²SCAN+rVV10": 1.69, "r²SCAN": 1.7, "rev-vdW-DF2": 1.59, "PBE0-D3(BJ)": 1.74, "note": "It's over 3 bonds. A doubt at one of them: The path's stretches weren't all joined by saddles' own descents, so it may have a further hump."}, "a typical energy of reaction": {"r²SCAN+rVV10": -0.05, "r²SCAN": 0.12, "rev-vdW-DF2": 0.04, "PBE0-D3(BJ)": 0.15, "note": "It's over 3 bonds."}}, "methods_agree_on": {"the sign of the lowest energy of reaction": true, "the sign of a typical energy of reaction": false, "the order of the bonds' tops": true, "the order of their energies of reaction": true}, "bonds": [{"cell": 1, "atoms_M_and_X": [9, 89], "chosen_for": "being typical", "outcome": "The path has one saddle. The barrier counts from another minimum of the molecule's, which lies 0.19 eV under the path's start.", "over_the_free_gas_and_the_bare_film_eV": {"before the top": {"r²SCAN+rVV10": -0.36, "r²SCAN": -0.2, "rev-vdW-DF2": -0.23, "PBE0-D3(BJ)": -0.18}, "top": {"r²SCAN+rVV10": 1.05, "r²SCAN": 1.21, "rev-vdW-DF2": 1.07, "PBE0-D3(BJ)": 1.25}, "products": {"r²SCAN+rVV10": 0.09, "r²SCAN": 0.25, "rev-vdW-DF2": 0.2, "PBE0-D3(BJ)": 0.28}}, "barrier_eV": {"r²SCAN+rVV10": 1.41, "r²SCAN": 1.41, "rev-vdW-DF2": 1.29, "PBE0-D3(BJ)": 1.43}, "r²SCAN+rVV10": {"zero-point_energies_to_add_eV": {"before the top": 0.08, "top": 0.02, "products": 0.1}, "top's_imaginary_wavenumber_with_the_rest_of_the_film_held_per_cm": 259, "bare_film": {"M's_neighbours_Å": "O 1.59, O 1.60, O 1.62, O 1.62", "X's_neighbours_Å": "Si 1.62, Si 1.62", "angles_at_X_from_M_degrees": [148], "distances_Å": {"M–X": 1.62}, "Bader_charges": {"M": 3.28, "X": -1.64}, "gap_at_Γ_eV": {"r²SCAN+rVV10": 5.77, "PBE0-D3(BJ)": 7.79}}, "before the top": {"distances_Å": {"M–X": 1.63, "M–Y": 2.68, "Y–H": 0.96, "X–H": 3.24}, "Bader_charges": {"M": 3.28, "X": -1.64, "Y": -0.8, "H": 0.76}, "Y's_neighbours_Å": "H 0.96", "gap_at_Γ_eV": {"r²SCAN+rVV10": 5.75, "PBE0-D3(BJ)": 7.78}}, "top": {"distances_Å": {"M–X": 1.82, "M–Y": 1.91, "Y–H": 1.3, "X–H": 1.09}, "Bader_charges": {"M": 3.27, "X": -1.56, "Y": -0.81, "H": 0.68}, "gap_at_Γ_eV": {"r²SCAN+rVV10": 5.72, "PBE0-D3(BJ)": 7.75}}, "products": {"distances_Å": {"M–X": 2.91, "M–Y": 1.59, "Y–H": 2.93, "X–H": 0.97}, "Bader_charges": {"M": 3.28, "X": -1.46, "Y": -0.85, "H": 0.66}, "Y's_neighbours_Å": "Si 1.59", "gap_at_Γ_eV": {"r²SCAN+rVV10": 5.73, "PBE0-D3(BJ)": 7.76}}, "atoms_about_M_at_the_top_Å": "Si(M) 0.00 0.00 0.00; O 1.03 -0.61 -1.06; O -1.26 -0.92 0.45; O 0.94 -0.14 1.36; O(X) -0.26 1.79 0.16; F(Y) -1.10 0.58 -1.45; H(H) -0.92 1.63 -0.69; Si 0.60 0.22 2.88; Si -2.84 -0.97 0.22; O -0.83 0.96 2.92; Si 0.52 3.26 -0.11; O 2.04 2.95 -0.46; O -3.25 -1.12 -1.37; O -0.20 3.78 -1.46; O 0.40 4.26 1.14; Si -1.72 4.30 -1.69", "rates": {"25 °C": {"log10_prefactor_per_s": 13.4, "log10_rate_once_there_per_s": -10.4, "log10_rate_at_1_bar_per_s": -12.6, "its_range_over_the_methods": [-15.9, -12.6], "free_energy_of_reaction_eV": 0.61}, "400 °C": {"log10_prefactor_per_s": 12.8, "log10_rate_once_there_per_s": 2.3, "log10_rate_at_1_bar_per_s": -2.7, "its_range_over_the_methods": [-4.2, -2.7], "free_energy_of_reaction_eV": 1.17}, "900 °C": {"log10_prefactor_per_s": 12.6, "log10_rate_once_there_per_s": 6.6, "log10_rate_at_1_bar_per_s": 0.8, "its_range_over_the_methods": [-0.1, 0.8], "free_energy_of_reaction_eV": 1.89}}}}, {"cell": 1, "atoms_M_and_X": [30, 62], "chosen_for": "being typical", "outcome": "The path has one saddle. The barrier counts from another minimum of the molecule's, which lies 0.58 eV under the path's start. With the rest of the film held, the reacting atoms have no unstable vibration at the top, so their softest stands in for it, and any rate is rougher.", "over_the_free_gas_and_the_bare_film_eV": {"before the top": {"r²SCAN+rVV10": -0.76, "r²SCAN": -0.6, "rev-vdW-DF2": -0.65, "PBE0-D3(BJ)": -0.63}, "top": {"r²SCAN+rVV10": 1.19, "r²SCAN": 1.36, "rev-vdW-DF2": 1.23, "PBE0-D3(BJ)": 1.38}, "products": {"r²SCAN+rVV10": -0.29, "r²SCAN": -0.11, "rev-vdW-DF2": -0.24, "PBE0-D3(BJ)": -0.06}}, "barrier_eV": {"r²SCAN+rVV10": 1.95, "r²SCAN": 1.96, "rev-vdW-DF2": 1.89, "PBE0-D3(BJ)": 2.01}, "r²SCAN+rVV10": {"zero-point_energies_to_add_eV": {"before the top": 0.07, "top": 0.07, "products": 0.11}, "bare_film": {"M's_neighbours_Å": "O 1.61, O 1.62, O 1.62, O 1.62", "X's_neighbours_Å": "Si 1.61, Si 1.61", "angles_at_X_from_M_degrees": [162], "distances_Å": {"M–X": 1.61}, "Bader_charges": {"M": 3.28, "X": -1.64}, "gap_at_Γ_eV": {"r²SCAN+rVV10": 5.77, "PBE0-D3(BJ)": 7.79}}, "before the top": {"distances_Å": {"M–X": 1.61, "M–Y": 3.36, "Y–H": 0.97, "X–H": 3.81}, "Bader_charges": {"M": 3.28, "X": -1.64, "Y": -0.8, "H": 0.76}, "Y's_neighbours_Å": "H 0.97", "gap_at_Γ_eV": {"r²SCAN+rVV10": 5.79, "PBE0-D3(BJ)": 7.81}}, "top": {"distances_Å": {"M–X": 1.83, "M–Y": 1.85, "Y–H": 1.47, "X–H": 1.02}, "Bader_charges": {"M": 3.28, "X": -1.54, "Y": -0.84, "H": 0.69}, "gap_at_Γ_eV": {"r²SCAN+rVV10": 5.76, "PBE0-D3(BJ)": 7.78}}, "products": {"distances_Å": {"M–X": 3.14, "M–Y": 1.58, "Y–H": 3.18, "X–H": 0.98}, "Bader_charges": {"M": 3.28, "X": -1.47, "Y": -0.85, "H": 0.66}, "Y's_neighbours_Å": "Si 1.58", "gap_at_Γ_eV": {"r²SCAN+rVV10": 5.81, "PBE0-D3(BJ)": 7.83}}, "atoms_about_M_at_the_top_Å": "Si(M) 0.00 0.00 0.00; O 0.33 -0.91 1.32; O 0.18 -0.52 -1.54; O -1.67 -0.06 0.13; O(X) 0.11 1.83 0.12; F(Y) 1.79 0.45 -0.11; H(H) 1.11 1.74 -0.09; Si 1.23 -0.29 -2.76; Si 1.60 -1.35 2.20; Si -0.18 3.30 0.88; O 2.92 -1.46 1.30; O 2.65 -0.95 -2.46; O -1.48 3.03 1.74; O -0.89 3.10 -2.36; O 1.11 3.64 1.77; O -0.38 4.45 -0.19; O 2.03 3.61 -2.23", "rates": {"25 °C": {"log10_prefactor_per_s": 12.0, "log10_rate_once_there_per_s": -21.0, "log10_rate_at_1_bar_per_s": -21.0, "its_range_over_the_methods": [-22.1, -19.9], "free_energy_of_reaction_eV": 0.23}, "400 °C": {"log10_prefactor_per_s": 11.8, "log10_rate_once_there_per_s": -2.8, "log10_rate_at_1_bar_per_s": -4.2, "its_range_over_the_methods": [-5.6, -4.2], "free_energy_of_reaction_eV": 0.81}, "900 °C": {"log10_prefactor_per_s": 11.7, "log10_rate_once_there_per_s": 3.4, "log10_rate_at_1_bar_per_s": -0.2, "its_range_over_the_methods": [-1.0, -0.2], "free_energy_of_reaction_eV": 1.55}}}, "doubts": ["Some of these results are doubtful; see the notes after them."], "notes_on_the_results": {"doubts": ["The path's stretches weren't all joined by saddles' own descents, so it may have a further hump."]}}, {"cell": 1, "atoms_M_and_X": [32, 87], "chosen_for": "being typical", "outcome": "The path has one saddle. The barrier counts from another minimum of the molecule's, which lies 0.08 eV under the path's start.", "over_the_free_gas_and_the_bare_film_eV": {"before the top": {"r²SCAN+rVV10": -0.54, "r²SCAN": -0.38, "rev-vdW-DF2": -0.45, "PBE0-D3(BJ)": -0.43}, "top": {"r²SCAN+rVV10": 1.18, "r²SCAN": 1.34, "rev-vdW-DF2": 1.15, "PBE0-D3(BJ)": 1.35}, "products": {"r²SCAN+rVV10": 0.06, "r²SCAN": 0.22, "rev-vdW-DF2": 0.17, "PBE0-D3(BJ)": 0.23}}, "barrier_eV": {"r²SCAN+rVV10": 1.71, "r²SCAN": 1.72, "rev-vdW-DF2": 1.59, "PBE0-D3(BJ)": 1.78}, "r²SCAN+rVV10": {"zero-point_energies_to_add_eV": {"before the top": 0.07, "top": 0.04, "products": 0.1}, "top's_imaginary_wavenumber_with_the_rest_of_the_film_held_per_cm": 147, "bare_film": {"M's_neighbours_Å": "O 1.60, O 1.61, O 1.61, O 1.63", "X's_neighbours_Å": "Si 1.59, Si 1.60", "angles_at_X_from_M_degrees": [156], "distances_Å": {"M–X": 1.6}, "Bader_charges": {"M": 3.28, "X": -1.64}, "gap_at_Γ_eV": {"r²SCAN+rVV10": 5.77, "PBE0-D3(BJ)": 7.79}}, "before the top": {"distances_Å": {"M–X": 1.6, "M–Y": 3.32, "Y–H": 0.95, "X–H": 3.58}, "Bader_charges": {"M": 3.29, "X": -1.63, "Y": -0.8, "H": 0.76}, "Y's_neighbours_Å": "H 0.95", "gap_at_Γ_eV": {"r²SCAN+rVV10": 5.79, "PBE0-D3(BJ)": 7.82}}, "top": {"distances_Å": {"M–X": 1.78, "M–Y": 1.89, "Y–H": 1.4, "X–H": 1.06}, "Bader_charges": {"M": 3.28, "X": -1.54, "Y": -0.82, "H": 0.68}, "gap_at_Γ_eV": {"r²SCAN+rVV10": 5.72, "PBE0-D3(BJ)": 7.75}}, "products": {"distances_Å": {"M–X": 2.69, "M–Y": 1.58, "Y–H": 4.07, "X–H": 0.97}, "Bader_charges": {"M": 3.28, "X": -1.46, "Y": -0.85, "H": 0.66}, "Y's_neighbours_Å": "Si 1.58", "gap_at_Γ_eV": {"r²SCAN+rVV10": 5.71, "PBE0-D3(BJ)": 7.73}}, "atoms_about_M_at_the_top_Å": "Si(M) 0.00 0.00 0.00; O 1.40 -0.25 0.81; O -0.71 1.21 -0.84; O 0.40 -0.88 -1.35; O(X) -1.39 -0.91 0.64; F(Y) -0.60 0.96 1.51; H(H) -1.50 -0.09 1.30; O 0.70 -2.88 0.51; Si -2.04 -2.29 1.30; O 1.72 0.83 3.15; O -1.25 -2.60 2.64; O -2.07 -3.55 0.32; O -3.57 -1.82 1.59", "rates": {"25 °C": {"log10_prefactor_per_s": 12.3, "log10_rate_once_there_per_s": -16.7, "log10_rate_at_1_bar_per_s": -16.7, "its_range_over_the_methods": [-18.2, -14.9], "free_energy_of_reaction_eV": 0.56}, "400 °C": {"log10_prefactor_per_s": 11.8, "log10_rate_once_there_per_s": -1.0, "log10_rate_at_1_bar_per_s": -3.8, "its_range_over_the_methods": [-5.1, -3.6], "free_energy_of_reaction_eV": 1.12}, "900 °C": {"log10_prefactor_per_s": 11.6, "log10_rate_once_there_per_s": 4.3, "log10_rate_at_1_bar_per_s": 0.1, "its_range_over_the_methods": [-0.6, 0.2], "free_energy_of_reaction_eV": 1.83}}}}, {"cell": 2, "atoms_M_and_X": [27, 77], "chosen_for": "a low top", "outcome": "The path has one saddle. The barrier counts from another minimum of the molecule's, which lies 0.02 eV under the path's start.", "over_the_free_gas_and_the_bare_film_eV": {"before the top": {"r²SCAN+rVV10": -0.46, "r²SCAN": -0.34, "rev-vdW-DF2": -0.4, "PBE0-D3(BJ)": -0.4}, "top": {"r²SCAN+rVV10": 0.42, "r²SCAN": 0.55, "rev-vdW-DF2": 0.46, "PBE0-D3(BJ)": 0.56}, "products": {"r²SCAN+rVV10": -0.52, "r²SCAN": -0.38, "rev-vdW-DF2": -0.3, "PBE0-D3(BJ)": -0.38}}, "barrier_eV": {"r²SCAN+rVV10": 0.88, "r²SCAN": 0.89, "rev-vdW-DF2": 0.86, "PBE0-D3(BJ)": 0.96}, "r²SCAN+rVV10": {"zero-point_energies_to_add_eV": {"before the top": 0.07, "top": -0.02, "products": 0.1}, "top's_imaginary_wavenumber_with_the_rest_of_the_film_held_per_cm": 489, "bare_film": {"M's_neighbours_Å": "O 1.61, O 1.63, O 1.63, O 1.63", "X's_neighbours_Å": "Si 1.63, Si 1.63", "angles_at_X_from_M_degrees": [127], "distances_Å": {"M–X": 1.63}, "Bader_charges": {"M": 3.27, "X": -1.62}, "gap_at_Γ_eV": {"r²SCAN+rVV10": 5.94, "PBE0-D3(BJ)": 7.93}}, "before the top": {"distances_Å": {"M–X": 1.65, "M–Y": 3.46, "Y–H": 0.95, "X–H": 1.75}, "Bader_charges": {"M": 3.27, "X": -1.62, "Y": -0.78, "H": 0.75}, "Y's_neighbours_Å": "H 0.95", "gap_at_Γ_eV": {"r²SCAN+rVV10": 5.94, "PBE0-D3(BJ)": 7.93}}, "top": {"distances_Å": {"M–X": 1.77, "M–Y": 1.98, "Y–H": 1.15, "X–H": 1.21}, "Bader_charges": {"M": 3.28, "X": -1.57, "Y": -0.79, "H": 0.7}, "gap_at_Γ_eV": {"r²SCAN+rVV10": 5.87, "PBE0-D3(BJ)": 7.86}}, "products": {"distances_Å": {"M–X": 2.76, "M–Y": 1.59, "Y–H": 2.0, "X–H": 0.97}, "Bader_charges": {"M": 3.28, "X": -1.45, "Y": -0.85, "H": 0.65}, "Y's_neighbours_Å": "Si 1.59", "gap_at_Γ_eV": {"r²SCAN+rVV10": 5.91, "PBE0-D3(BJ)": 7.89}}, "atoms_about_M_at_the_top_Å": "Si(M) 0.00 0.00 0.00; O 0.44 -1.19 1.01; O 0.71 1.36 0.60; O 0.79 -0.07 -1.45; O(X) -1.47 -0.78 -0.60; F(Y) -1.56 0.58 1.06; H(H) -2.00 -0.15 0.28; O -1.40 1.96 -1.75; Si -1.92 -1.50 -2.01; O -1.02 -0.85 -3.18; O -1.65 -3.10 -1.95; O -3.48 -1.19 -2.12", "rates": {"25 °C": {"log10_prefactor_per_s": 13.2, "log10_rate_once_there_per_s": -1.6, "log10_rate_at_1_bar_per_s": -1.7, "its_range_over_the_methods": [-3.6, -1.7], "free_energy_of_reaction_eV": -0.01}, "400 °C": {"log10_prefactor_per_s": 12.4, "log10_rate_once_there_per_s": 5.8, "log10_rate_at_1_bar_per_s": 2.6, "its_range_over_the_methods": [1.5, 2.6], "free_energy_of_reaction_eV": 0.54}, "900 °C": {"log10_prefactor_per_s": 12.1, "log10_rate_once_there_per_s": 8.3, "log10_rate_at_1_bar_per_s": 4.0, "its_range_over_the_methods": [3.4, 4.0], "free_energy_of_reaction_eV": 1.24}}}}, {"cell": 3, "atoms_M_and_X": [21, 53], "chosen_for": "a low top", "outcome": "The path has one saddle.", "over_the_free_gas_and_the_bare_film_eV": {"before the top": {"r²SCAN+rVV10": -0.64, "r²SCAN": -0.5, "rev-vdW-DF2": -0.54, "PBE0-D3(BJ)": -0.53}, "top": {"r²SCAN+rVV10": 0.43, "r²SCAN": 0.59, "rev-vdW-DF2": 0.51, "PBE0-D3(BJ)": 0.6}, "products": {"r²SCAN+rVV10": -0.64, "r²SCAN": -0.47, "rev-vdW-DF2": -0.45, "PBE0-D3(BJ)": -0.45}}, "barrier_eV": {"r²SCAN+rVV10": 1.08, "r²SCAN": 1.09, "rev-vdW-DF2": 1.06, "PBE0-D3(BJ)": 1.14}, "r²SCAN+rVV10": {"zero-point_energies_to_add_eV": {"before the top": 0.07, "top": -0.01, "products": 0.11}, "top's_imaginary_wavenumber_with_the_rest_of_the_film_held_per_cm": 645, "bare_film": {"M's_neighbours_Å": "O 1.60, O 1.61, O 1.62, O 1.63", "X's_neighbours_Å": "Si 1.62, Si 1.63", "angles_at_X_from_M_degrees": [132], "distances_Å": {"M–X": 1.62}, "Bader_charges": {"M": 3.27, "X": -1.62}, "gap_at_Γ_eV": {"r²SCAN+rVV10": 5.85, "PBE0-D3(BJ)": 7.85}}, "before the top": {"distances_Å": {"M–X": 1.62, "M–Y": 3.61, "Y–H": 0.96, "X–H": 2.81}, "Bader_charges": {"M": 3.27, "X": -1.62, "Y": -0.81, "H": 0.76}, "Y's_neighbours_Å": "H 0.96", "gap_at_Γ_eV": {"r²SCAN+rVV10": 5.88, "PBE0-D3(BJ)": 7.89}}, "top": {"distances_Å": {"M–X": 1.78, "M–Y": 1.92, "Y–H": 1.16, "X–H": 1.22}, "Bader_charges": {"M": 3.27, "X": -1.56, "Y": -0.79, "H": 0.7}, "gap_at_Γ_eV": {"r²SCAN+rVV10": 5.81, "PBE0-D3(BJ)": 7.83}}, "products": {"distances_Å": {"M–X": 2.7, "M–Y": 1.59, "Y–H": 2.17, "X–H": 0.97}, "Bader_charges": {"M": 3.28, "X": -1.45, "Y": -0.85, "H": 0.66}, "Y's_neighbours_Å": "Si 1.59", "gap_at_Γ_eV": {"r²SCAN+rVV10": 5.89, "PBE0-D3(BJ)": 7.9}}, "atoms_about_M_at_the_top_Å": "Si(M) 0.00 0.00 0.00; O 1.39 -0.72 0.40; O -1.03 -1.19 -0.46; O 0.09 0.66 -1.53; O(X) -0.82 0.36 1.54; F(Y) 0.53 1.74 0.60; H(H) -0.19 1.40 1.45; Si 2.96 -0.49 0.12; Si -2.33 0.03 2.14; O -2.75 -1.38 1.47; O 3.38 0.98 0.63; O -3.23 1.31 1.75; O 1.29 2.48 3.31; O -2.40 -0.21 3.73", "rates": {"25 °C": {"log10_prefactor_per_s": 13.5, "log10_rate_once_there_per_s": -4.7, "log10_rate_at_1_bar_per_s": -4.7, "its_range_over_the_methods": [-5.8, -4.4], "free_energy_of_reaction_eV": -0.12}, "400 °C": {"log10_prefactor_per_s": 12.7, "log10_rate_once_there_per_s": 4.6, "log10_rate_at_1_bar_per_s": 2.3, "its_range_over_the_methods": [1.0, 2.3], "free_energy_of_reaction_eV": 0.44}, "900 °C": {"log10_prefactor_per_s": 12.4, "log10_rate_once_there_per_s": 7.8, "log10_rate_at_1_bar_per_s": 3.7, "its_range_over_the_methods": [3.0, 3.7], "free_energy_of_reaction_eV": 1.16}}}}, {"cell": 3, "atoms_M_and_X": [30, 69], "chosen_for": "low products", "outcome": "The path has one saddle. The products' lowest form is 0.49 eV under the path's own end.", "over_the_free_gas_and_the_bare_film_eV": {"before the top": {"r²SCAN+rVV10": -0.08, "r²SCAN": 0.09, "rev-vdW-DF2": 0.12, "PBE0-D3(BJ)": 0.1}, "top": {"r²SCAN+rVV10": 1.01, "r²SCAN": 1.18, "rev-vdW-DF2": 1.12, "PBE0-D3(BJ)": 1.2}, "products": {"r²SCAN+rVV10": -1.0, "r²SCAN": -0.83, "rev-vdW-DF2": -0.64, "PBE0-D3(BJ)": -0.85}}, "barrier_eV": {"r²SCAN+rVV10": 1.08, "r²SCAN": 1.08, "rev-vdW-DF2": 1.0, "PBE0-D3(BJ)": 1.1}, "r²SCAN+rVV10": {"zero-point_energies_to_add_eV": {"before the top": 0.09, "top": 0.01, "products": 0.11}, "top's_imaginary_wavenumber_with_the_rest_of_the_film_held_per_cm": 279, "bare_film": {"M's_neighbours_Å": "O 1.62, O 1.62, O 1.63, O 1.64", "X's_neighbours_Å": "Si 1.63, Si 1.63", "angles_at_X_from_M_degrees": [156], "distances_Å": {"M–X": 1.63}, "Bader_charges": {"M": 3.27, "X": -1.64}, "gap_at_Γ_eV": {"r²SCAN+rVV10": 5.85, "PBE0-D3(BJ)": 7.85}}, "before the top": {"distances_Å": {"M–X": 1.67, "M–Y": 3.14, "Y–H": 0.96, "X–H": 1.65}, "Bader_charges": {"M": 3.26, "X": -1.62, "Y": -0.79, "H": 0.75}, "Y's_neighbours_Å": "H 0.96", "gap_at_Γ_eV": {"r²SCAN+rVV10": 5.77, "PBE0-D3(BJ)": 7.79}}, "top": {"distances_Å": {"M–X": 1.83, "M–Y": 1.99, "Y–H": 1.25, "X–H": 1.12}, "Bader_charges": {"M": 3.26, "X": -1.56, "Y": -0.81, "H": 0.68}, "gap_at_Γ_eV": {"r²SCAN+rVV10": 5.83, "PBE0-D3(BJ)": 7.83}}, "products": {"distances_Å": {"M–X": 4.03, "M–Y": 1.59, "Y–H": 2.11, "X–H": 0.96}, "Bader_charges": {"M": 3.27, "X": -1.47, "Y": -0.86, "H": 0.66}, "Y's_neighbours_Å": "Si 1.59", "gap_at_Γ_eV": {"r²SCAN+rVV10": 5.83, "PBE0-D3(BJ)": 7.84}}, "atoms_about_M_at_the_top_Å": "Si(M) 0.00 0.00 0.00; O -0.35 -0.88 -1.31; O -0.84 1.38 -0.24; O 1.55 0.54 0.00; O(X) -1.12 -0.64 1.29; F(Y) 0.82 -1.54 0.96; H(H) -0.32 -1.40 1.44; Si -0.24 -2.44 -1.68; O -0.53 -3.28 -0.32; Si -2.34 -0.45 2.42; O 0.97 -0.09 3.29; O 3.10 -1.56 -0.83; O -3.41 0.58 1.83; O -1.62 0.03 3.79; Si 1.83 -1.37 3.76; O -3.06 -1.86 2.68; O 3.06 -1.72 2.79; O 0.77 -2.60 3.95", "rates": {"25 °C": {"log10_prefactor_per_s": 13.8, "log10_rate_once_there_per_s": -4.5, "log10_rate_at_1_bar_per_s": -11.7, "its_range_over_the_methods": [-15.0, -11.7], "free_energy_of_reaction_eV": -0.48}, "400 °C": {"log10_prefactor_per_s": 13.1, "log10_rate_once_there_per_s": 5.0, "log10_rate_at_1_bar_per_s": -2.4, "its_range_over_the_methods": [-3.9, -2.4], "free_energy_of_reaction_eV": 0.08}, "900 °C": {"log10_prefactor_per_s": 12.9, "log10_rate_once_there_per_s": 8.2, "log10_rate_at_1_bar_per_s": 0.9, "its_range_over_the_methods": [0.1, 0.9], "free_energy_of_reaction_eV": 0.81}}}}, {"cell": 3, "atoms_M_and_X": [32, 60], "chosen_for": "a low top", "outcome": "By DFT, the molecule splits at another bond first, so only these products are given, as DFT relaxed them from the potential's.", "over_the_free_gas_and_the_bare_film_eV": {"products": {"r²SCAN+rVV10": -0.02, "r²SCAN": 0.11, "rev-vdW-DF2": 0.2, "PBE0-D3(BJ)": 0.08}}, "r²SCAN+rVV10": {"zero-point_energies_to_add_eV": {"products": 0.12}, "bare_film": {"M's_neighbours_Å": "O 1.60, O 1.61, O 1.62, O 1.65", "X's_neighbours_Å": "Si 1.60, Si 1.61", "angles_at_X_from_M_degrees": [147], "distances_Å": {"M–X": 1.6}, "Bader_charges": {"M": 3.27, "X": -1.63}, "gap_at_Γ_eV": {"r²SCAN+rVV10": 5.85, "PBE0-D3(BJ)": 7.85}}, "products": {"distances_Å": {"M–X": 2.98, "M–Y": 1.58, "Y–H": 2.61, "X–H": 0.99}, "Bader_charges": {"M": 3.27, "X": -1.47, "Y": -0.86, "H": 0.67}, "Y's_neighbours_Å": "Si 1.58", "gap_at_Γ_eV": {"r²SCAN+rVV10": 5.76, "PBE0-D3(BJ)": 7.8}}, "atoms_about_M_in_the_products_Å": "Si(M) 0.00 0.00 0.00; F(Y) 0.81 1.32 -0.30; O 0.72 -1.33 -0.50; O -1.49 0.08 -0.60; O 0.03 0.02 1.65; P 0.20 1.30 2.56; O(X) 1.13 0.68 -2.67; H(H) 0.59 1.48 -2.90; O -0.92 3.24 0.10; O -1.28 -0.84 -3.04; O 1.29 2.21 2.25; Si 2.70 1.00 -2.66; O 3.28 1.77 -1.35; O -0.20 2.96 -3.30; O 1.58 4.19 0.06; O 3.54 -0.38 -2.74; O 0.39 -0.37 -5.13; O 2.96 1.99 -3.92", "rates": {"25 °C": {"free_energy_of_reaction_eV": 0.52}, "400 °C": {"free_energy_of_reaction_eV": 1.11}, "900 °C": {"free_energy_of_reaction_eV": 1.87}}}}], "run_times": ["r²SCAN+rVV10 relaxation of the film alone, in VASP, 3 runs (110 atoms): 235 to 274 s each on 16 vCPUs (Intel Xeon).", "a search for the reaction's paths with the learned potential PET-MAD and D3(BJ), 3 runs (112 atoms): 4,149 to 4,615 s each on 8 vCPUs (AMD EPYC).", "r²SCAN+rVV10 search for the saddle and its two sides, in VASP, with the learned potential PET-MAD choosing the steps, 7 runs (112 atoms): 1,624 to 7,219 s each on 16 vCPUs (AMD EPYC, Intel Xeon).", "r²SCAN+rVV10 relaxation of the products, in VASP, with the learned potential PET-MAD choosing the steps, 7 runs (112 atoms): 144 to 447 s each on 16 vCPUs (AMD EPYC, Intel Xeon).", "single points in r²SCAN+rVV10, then rev-vdW-DF2, then r²SCAN, then PBE0-D3(BJ), in VASP, 23 runs (2 to 112 atoms): 238 to 1,943 s each on 16 vCPUs (AMD EPYC, Intel Xeon).", "r²SCAN+rVV10 vibrations of the reacting atoms, by finite differences, in VASP, 26 runs (110 to 112 atoms): 630 to 1,879 s each on 16 vCPUs (AMD EPYC, Intel Xeon).", "r²SCAN+rVV10 single points with no spin, opposed spins and as a triplet, in VASP, 13 runs (112 atoms): 1,741 to 3,514 s each on 16 vCPUs (AMD EPYC, Intel Xeon).", "r²SCAN+rVV10 relaxation of the film once the gas is taken out, in VASP, with the learned potential PET-MAD choosing the steps, 7 runs (110 atoms): 254 to 433 s each on 16 vCPUs (AMD EPYC, Intel Xeon).", "r²SCAN+rVV10 relaxation and vibrations of the free gas, in VASP (2 atoms): 341 s on 16 vCPUs (Intel Xeon)."]}